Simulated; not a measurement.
{"material": "amorphous SiO₂/largely crystalline HfO₂ with an oxide layer of 50% Tc and 50% Yb", "family": "dipole layers between amorphous silica and largely crystalline hafnia", "design": {"dopant": "Tc", "codopant": "Yb", "share": 50}, "added_cations_1e14_per_cm2": {"Tc": 3.63, "Yb": 3.63}, "method": "Learned potentials made this structure. NEP89 quenched the two films, and PET-MAD relaxed them, and then, with every mass set to 25 u, melted the middle of the stack at 5000 K, held it at 3200 K for 4.5 ps, cooled it to 1400 K in 9 ps and then to 100 K, and relaxed it. r²SCAN in VASP at 420 eV (PAW, Γ point, dipole correction) then relaxed it for up to 12 steps, towards 0.12 eV/Å. Atoms tagged 0 stayed where the potentials put them, and those tagged 2 moved as one body. A threshold shift is the vacuum step of a blank, which is the same stack with a layer of HfO₂, less this stack's. The learned potential is poor for open 4f shells, so it melted Lu in place of Yb, and only the DFT relaxation tells the two apart. There Yb is trivalent, with its 4f electrons held in the core, so their levels are left out of the gap. In trials with Tc alone, no chain of bonds joined the silica to the hafnia in 8 of 11 cells. The shift of such a cell is that of two separate faces with the oxide between them, and not of a bonded gate stack. Our DFT code has no PAW file of Eu, Gd or Yb with 4f in the core, so VASP calculated these cells. The undoped ones are our DFT code's.", "check_against_measurements": "This method missed its check: for six elements, differences between mean shifts were 0.32 V off, where 0.25 was allowed and predicting no change gives 0.44. That supports a large change's direction, and not its size. The other quantities are unchecked. No measured shift was compared for Tc. No measured shift was compared for Yb.", "limits": "There is no silicon channel, gate metal or fixed charge, and the layer was put at the interface by hand. The potentials have no explicit long-range electrostatics. PET-MAD's energies favour large dipoles more than r²SCAN's do, so it probably exaggerates differences between layers. The slab's free faces can set its gap. The melt's height is fixed by an assumed volume for each oxide, which the added thickness mostly repeats.", "note": "This is one small glass. Its step scatters from glass to glass by 0.6 to 1.2 V, depending on the layer, so only the mean of many is a prediction. A state's shares are of its weight inside VASP's PAW spheres, and another division would give other shares.", "zero_of_the_shifts": "The blank only adds HfO₂ to HfO₂, which should shift nothing, yet its vacuum step lies 0.26 ± 0.05 V from that of the stack with no layer, for an unknown cause. So the zero of these shifts is unsure by about that much, and those from the blank were mostly more negative than the measured ones.", "left_out_of_the_mean_because": "the gap was under 0.2 eV", "r2SCAN": {"vacuum_step_hafnia_less_silica_eV": -0.001, "slab_gap_eV": 0.023, "highest_filled_state_shares": {"O": 0.95, "Si": 0.0, "Hf": 0.05, "Tc": 0.0, "Yb": 0.0}, "lowest_empty_state_shares": {"O": 0.39, "Si": 0.0, "Hf": 0.0, "Tc": 0.59, "Yb": 0.02}, "threshold_shift_V": -0.795, "largest_force_left_eV_per_angstrom": 0.338, "dopants": {"Tc": {"effective_coordination_number": 4.05, "oxygen_bond_angstrom": 1.735, "share_of_its_oxygens_on_Si": 0.06, "share_of_its_oxygens_on_Hf": 0.29}, "Yb": {"effective_coordination_number": 5.94, "oxygen_bond_angstrom": 2.238, "share_of_its_oxygens_on_Si": 0.08, "share_of_its_oxygens_on_Hf": 0.62}}, "Si_O_Si_bridges": 46, "oxygens_on_one_Si": 4, "O_O_bonds": 0}, "structure_from_the_learned_potentials": {"cell_angstrom": [10.5, 10.5, 31.0], "elements": "O Si O O Si O O O Si O O O Si Si O O Si O O Si Si Si O O O O O O O Si Si O O Si O Si Si O Si O O O O O O O Si O O Si O Si O Si O Si O O O Si O O O Si O O Si Si O O O O O O Hf O O Hf O Hf O Hf O O Hf O O O O O O Hf O O Hf Hf O O Hf O Hf O O O O O O Hf Hf Hf O Hf O Hf Hf O Hf O O O O Hf O O O Hf Hf O O Hf O O O Hf O O Hf O O O Hf O O O O O O O Tc O O O O O Yb O Tc O O Tc Yb O O O Tc Yb O O Yb O O O", "tags": "1110100111100111100000000110110111001101000010001111101001101001000010112221222212112121221121211111221121111122211211221122122112221211122212211111111111111111111111111111", "positions_angstrom": [[10.228, 8.391, 12.575], [9.453, 9.785, 12.296], [5.939, 6.115, 9.332], [5.727, 4.44, 7.544], [2.456, 8.997, 13.742], [9.86, 3.636, 6.144], [4.069, 10.345, 7.883], [7.469, 7.753, 10.536], [0.769, 1.765, 12.042], [6.776, 3.796, 9.854], [5.992, 7.75, 12.715], [3.89, 1.062, 5.54], [5.192, 7.603, 6.328], [6.104, 0.96, 11.025], [0.824, 4.75, 10.219], [3.156, 5.887, 9.465], [1.539, 6.062, 9.535], [2.062, 2.992, 5.893], [9.553, 6.292, 6.302], [6.739, 4.906, 8.702], [4.602, 10.347, 6.338], [10.162, 10.208, 6.77], [0.714, 2.523, 8.08], [4.682, 3.587, 5.456], [3.867, 2.398, 7.799], [8.282, 9.821, 13.414], [2.323, 1.764, 12.445], [0.279, 1.008, 5.973], [8.915, 2.309, 9.303], [8.454, 8.649, 9.62], [3.622, 2.554, 6.179], [1.189, 7.286, 10.573], [4.904, 1.352, 12.065], [6.045, 8.262, 11.206], [6.201, 0.14, 6.505], [4.479, 6.776, 9.172], [0.786, 7.265, 12.154], [0.639, 1.533, 10.46], [4.22, 1.172, 8.825], [3.263, 0.843, 10.131], [7.399, 4.626, 5.568], [4.439, 8.884, 5.63], [8.222, 4.952, 8.015], [5.248, 6.187, 5.534], [5.681, 1.339, 9.492], [1.017, 6.368, 8.01], [5.783, 4.693, 5.951], [9.318, 7.638, 8.638], [0.114, 5.83, 12.486], [10.421, 4.512, 11.576], [3.067, 9.88, 12.516], [3.414, 0.798, 11.766], [10.391, 0.568, 12.671], [8.778, 4.847, 6.468], [6.24, 9.881, 11.183], [7.301, 9.563, 7.008], [8.658, 9.953, 6.229], [0.332, 3.242, 12.482], [2.075, 7.566, 13.089], [10.303, 7.266, 7.394], [7.448, 1.8, 11.359], [10.142, 0.188, 8.324], [4.367, 7.405, 7.699], [8.034, 3.016, 10.453], [7.586, 9.566, 8.61], [0.325, 8.695, 6.74], [10.347, 1.604, 9.092], [0.586, 2.57, 6.465], [8.888, 4.174, 11.199], [6.732, 8.081, 6.605], [9.168, 9.687, 10.686], [4.694, 7.923, 10.331], [8.879, 9.388, 23.53], [5.38, 6.666, 23.729], [1.881, 8.14, 25.114], [8.892, 5.097, 19.708], [3.622, 1.744, 25.538], [0.127, 0.303, 24.008], [5.373, 4.136, 23.532], [0.127, 5.552, 24.015], [8.478, 8.992, 20.482], [5.382, 8.139, 25.119], [9.28, 1.238, 15.398], [5.41, 8.531, 20.662], [7.128, 0.302, 24.016], [3.306, 5.874, 14.954], [7.126, 1.741, 25.544], [8.378, 4.19, 17.061], [0.13, 9.435, 25.482], [1.878, 6.665, 23.727], [1.3, 9.538, 14.737], [8.093, 9.318, 18.467], [1.876, 1.416, 23.722], [1.938, 5.471, 19.646], [8.874, 2.888, 25.119], [1.969, 9.788, 21.371], [2.719, 8.066, 20.754], [7.844, 7.226, 18.877], [8.969, 0.535, 20.987], [8.339, 6.696, 14.848], [1.874, 2.887, 25.116], [7.133, 9.435, 25.492], [3.668, 5.642, 21.832], [5.899, 8.282, 16.521], [3.629, 6.996, 25.538], [1.42, 6.627, 16.886], [3.636, 5.016, 17.525], [5.37, 6.752, 21.343], [1.691, 1.692, 18.698], [7.159, 5.182, 18.547], [0.126, 1.741, 25.54], [3.628, 5.552, 24.013], [8.879, 6.666, 23.728], [5.477, 10.467, 20.965], [1.802, 6.38, 21.342], [8.877, 1.418, 23.726], [10.373, 10.092, 16.065], [7.24, 6.309, 21.819], [3.632, 9.438, 25.49], [0.131, 6.993, 25.543], [6.623, 4.498, 14.383], [10.496, 3.875, 20.332], [5.385, 9.386, 23.533], [5.378, 1.414, 23.73], [9.435, 2.462, 20.994], [8.881, 8.139, 25.116], [7.127, 5.551, 24.017], [0.039, 5.472, 21.803], [0.28, 7.664, 20.473], [3.627, 0.302, 24.012], [7.117, 4.184, 25.493], [1.884, 9.387, 23.529], [0.206, 3.116, 18.445], [5.374, 2.89, 25.118], [3.634, 0.158, 21.871], [0.203, 0.091, 21.863], [8.839, 6.972, 20.697], [8.868, 4.138, 23.535], [7.132, 6.992, 25.544], [1.874, 4.136, 23.533], [5.371, 1.688, 18.249], [0.12, 4.184, 25.489], [3.623, 4.187, 25.49], [6.072, 10.262, 14.801], [8.232, 9.695, 16.221], [1.519, 3.972, 15.932], [0.864, 1.073, 16.893], [3.427, 2.413, 18.099], [2.475, 5.37, 16.317], [6.776, 1.679, 16.544], [3.321, 8.38, 17.52], [7.335, 1.98, 13.924], [4.869, 1.708, 20.142], [1.896, 2.881, 20.338], [7.068, 8.347, 14.335], [9.028, 0.491, 19.0], [7.818, 5.1, 15.386], [6.032, 3.487, 18.523], [6.319, 10.394, 18.888], [4.408, 9.11, 16.398], [10.097, 2.967, 16.442], [9.244, 4.216, 14.834], [1.775, 10.276, 19.411], [10.229, 8.884, 17.65], [7.412, 0.867, 15.152], [1.379, 8.078, 18.69], [3.766, 8.734, 14.753], [5.432, 5.639, 19.72], [3.752, 4.074, 19.672], [6.688, 5.808, 16.685], [4.355, 0.283, 16.811], [7.139, 0.51, 21.85]]}, "structure_after_r2SCAN": {"cell_angstrom": [10.5, 10.5, 31.0], "elements": "O Si O O Si O O O Si O O O Si Si O O Si O O Si Si Si O O O O O O O Si Si O O Si O Si Si O Si O O O O O O O Si O O Si O Si O Si O Si O O O Si O O O Si O O Si Si O O O O O O Hf O O Hf O Hf O Hf O O Hf O O O O O O Hf O O Hf Hf O O Hf O Hf O O O O O O Hf Hf Hf O Hf O Hf Hf O Hf O O O O Hf O O O Hf Hf O O Hf O O O Hf O O Hf O O O Hf O O O O O O O Tc O O O O O Yb O Tc O O Tc Yb O O O Tc Yb O O Yb O O O", "tags": "1110100111100111100000000110110111001101000010001111101001101001000010112221222212112121221121211111221121111122211211221122122112221211122212211111111111111111111111111111", "positions_angstrom": [[10.366, 8.399, 12.537], [9.538, 9.754, 12.246], [5.955, 6.135, 9.295], [5.727, 4.44, 7.544], [2.604, 8.922, 13.636], [9.86, 3.636, 6.144], [4.069, 10.345, 7.883], [7.496, 7.733, 10.531], [0.824, 1.738, 12.015], [6.784, 3.809, 9.868], [6.135, 7.74, 12.767], [3.89, 1.062, 5.54], [5.192, 7.603, 6.328], [6.134, 0.923, 10.998], [0.829, 4.736, 10.181], [3.176, 5.854, 9.44], [1.561, 6.038, 9.513], [2.062, 2.992, 5.893], [9.553, 6.292, 6.302], [6.739, 4.906, 8.702], [4.602, 10.347, 6.338], [10.162, 10.208, 6.77], [0.714, 2.523, 8.08], [4.682, 3.587, 5.456], [3.867, 2.398, 7.799], [8.361, 9.773, 13.344], [2.364, 1.694, 12.462], [0.279, 1.008, 5.973], [8.929, 2.329, 9.29], [8.458, 8.641, 9.61], [3.622, 2.554, 6.179], [1.243, 7.27, 10.544], [4.945, 1.336, 12.044], [6.088, 8.227, 11.247], [6.201, 0.14, 6.505], [4.479, 6.776, 9.172], [0.873, 7.229, 12.128], [0.663, 1.503, 10.441], [4.22, 1.172, 8.825], [3.265, 0.869, 10.12], [7.399, 4.626, 5.568], [4.439, 8.884, 5.63], [8.222, 4.952, 8.015], [5.248, 6.187, 5.534], [5.691, 1.313, 9.473], [1.017, 6.368, 8.01], [5.783, 4.693, 5.951], [9.318, 7.638, 8.638], [0.165, 5.816, 12.448], [10.454, 4.496, 11.552], [3.148, 9.809, 12.394], [3.462, 0.774, 11.74], [10.442, 0.548, 12.644], [8.778, 4.847, 6.468], [6.256, 9.848, 11.165], [7.301, 9.563, 7.008], [8.658, 9.953, 6.229], [0.433, 3.23, 12.42], [2.192, 7.471, 13.05], [10.303, 7.266, 7.394], [7.483, 1.755, 11.301], [10.142, 0.188, 8.324], [4.367, 7.405, 7.699], [8.043, 3.016, 10.449], [7.586, 9.566, 8.61], [0.325, 8.695, 6.74], [10.347, 1.604, 9.092], [0.586, 2.57, 6.465], [8.915, 4.142, 11.218], [6.732, 8.081, 6.605], [9.215, 9.662, 10.655], [4.72, 7.867, 10.389], [9.245, 9.415, 23.212], [5.746, 6.692, 23.411], [2.246, 8.166, 24.796], [9.218, 5.102, 19.402], [3.987, 1.771, 25.22], [0.492, 0.33, 23.69], [5.739, 4.163, 23.214], [0.492, 5.579, 23.697], [8.86, 8.988, 20.22], [5.748, 8.166, 24.801], [9.427, 1.213, 15.206], [5.726, 8.549, 20.415], [7.493, 0.328, 23.698], [3.726, 5.899, 14.915], [7.491, 1.768, 25.226], [8.69, 4.215, 16.755], [0.496, 9.462, 25.164], [2.243, 6.692, 23.409], [1.484, 9.488, 14.636], [8.346, 9.315, 18.285], [2.242, 1.442, 23.404], [2.243, 5.254, 19.555], [9.24, 2.915, 24.801], [2.329, 9.872, 21.103], [2.953, 8.121, 20.449], [8.084, 7.232, 18.65], [9.315, 0.583, 20.718], [8.698, 6.6, 14.401], [2.24, 2.914, 24.798], [7.499, 9.462, 25.174], [4.022, 5.715, 21.542], [6.09, 8.315, 16.456], [3.995, 7.022, 25.22], [1.784, 6.684, 16.765], [3.899, 4.983, 17.449], [5.738, 6.76, 21.061], [1.992, 1.726, 18.428], [7.5, 5.221, 18.235], [0.492, 1.767, 25.222], [3.993, 5.579, 23.695], [9.244, 6.692, 23.41], [5.827, 10.491, 20.716], [2.122, 6.415, 21.088], [9.242, 1.445, 23.408], [10.531, 10.106, 15.89], [7.589, 6.301, 21.543], [3.998, 9.464, 25.172], [0.497, 7.02, 25.225], [6.874, 4.454, 14.144], [10.888, 3.921, 20.052], [5.751, 9.413, 23.215], [5.743, 1.441, 23.412], [9.817, 2.479, 20.667], [9.246, 8.166, 24.798], [7.492, 5.578, 23.699], [0.36, 5.501, 21.529], [0.584, 7.55, 20.108], [3.992, 0.328, 23.694], [7.483, 4.21, 25.175], [2.249, 9.413, 23.211], [0.59, 3.206, 18.155], [5.74, 2.916, 24.8], [3.995, 0.204, 21.57], [0.554, 0.112, 21.559], [9.165, 6.939, 20.422], [9.234, 4.165, 23.217], [7.497, 7.018, 25.226], [2.24, 4.163, 23.215], [5.676, 1.744, 18.056], [0.485, 4.21, 25.171], [3.988, 4.213, 25.172], [6.226, 10.184, 14.682], [8.424, 9.598, 16.019], [1.823, 4.051, 15.723], [1.07, 1.08, 16.647], [3.752, 2.42, 17.904], [2.805, 5.393, 16.213], [7.007, 1.608, 16.342], [3.604, 8.53, 17.348], [7.407, 1.936, 13.752], [5.262, 1.834, 19.962], [2.178, 2.728, 20.126], [7.311, 8.213, 14.394], [9.236, 0.535, 18.726], [8.136, 5.055, 15.052], [6.38, 3.523, 18.178], [6.558, 10.421, 18.678], [4.662, 9.207, 16.197], [10.396, 2.984, 16.199], [9.493, 4.077, 14.509], [2.072, 10.308, 19.121], [10.426, 8.923, 17.462], [7.595, 0.807, 14.944], [1.643, 8.228, 18.452], [3.951, 8.736, 14.624], [5.793, 5.598, 19.471], [4.111, 4.005, 19.58], [7.086, 5.923, 16.341], [4.611, 0.365, 16.607], [7.501, 0.516, 21.556]]}, "run_times": ["melt and quench of 2 cells with the learned potential PET-MAD, 64 runs (172 atoms): 3,918 to 6,129 s each on 4 vCPUs (AMD EPYC).", "r²SCAN relaxation in VASP, 125 runs (172 atoms): 1,512 to 23,569 s each on 16 vCPUs (AMD EPYC, Intel Xeon).", "HSE06 single point in VASP, 4 runs (172 atoms): 1,584 to 2,868 s each on 16 vCPUs (AMD EPYC).", "r²SCAN relaxation in VASP, with no result as it passed its time limit, 2 runs: 24,004 s each on 16 vCPUs (AMD EPYC)."]}